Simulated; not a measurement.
{"formula": "Y4Al", "space_group": "I4/m", "property": "magnetic ground state among collinear orders", "method": {"name": "r²SCAN", "program": "dft", "known_error": "On metals with no moment on V to Ni or in an f shell in our tests, it told rightly whether a magnet has a net moment or is an antiferromagnet in 4 of 7, gave moments to 7 of 18 that have no magnetic order, and made weak magnets' moments several times too large. Its competing phases and elements may have used any of our builds. Put on one zero, their energies agreed within 0.13 meV per atom in nine of ten, but about one magnetic run in fifty ended in another state."}, "notes": ["The moments are spins alone, and a site's is that within a sphere whose radius is about 0.4 of its atom's shortest bond.", "r²SCAN can give a metal moments that are too large, or that the real one lacks, and can choose the wrong order."], "caution": "Some of these results are doubtful; see the notes after them.", "values": {"magnetic_order": "antiferromagnetic", "kind_of_order_is_decided_in_this_method": true, "net_moment_μB_per_formula_unit": 0.0, "site_moments_μB": {"Y": [0.13, -0.13]}, "list_of_orders": [{"order": "the ground state's order (spins opposed in all of the Y–Y pairs at 3.56 Å and none at 4.45 Å)", "energy_meV_per_magnetic_atom": -14.3}, {"order": "parallel spins", "energy_meV_per_magnetic_atom": 0}, {"order": "spins opposed in none of the Y–Y pairs at 3.56 Å and all at 4.45 Å", "energy_meV_per_magnetic_atom": 6.5}, {"order": "no moments", "energy_meV_per_magnetic_atom": 17.2}]}, "structure": {"cell": {"a": 9.018, "c": 3.68}, "sites": [["Y", "8h", 0.233, 0.4183, 0], ["Al", "2a", 0, 0, 0]], "relaxed_in": "r²SCAN", "starting_structure": "a calculated one from the Alexandria database"}, "ground_state": {"method": "r²SCAN", "program": "dft", "energy_above_hull_meV_per_atom": 36}, "notes_on_the_results": {"notes": ["By their coarse meshes of k-points, the list's energies can be several meV off.", "Spins are opposed in all of the Y–Y pairs at 3.56 Å and in none at 3.65 Å.", "This is the lowest state found from nine collinear starts. The list's distances and energies, per Y, are from rougher runs with fewer k-points, on the structure relaxed from parallel spins. With the full k-points, and relaxed only where that promised a gain, this state lies 14.4 meV per Y below parallel spins. Relaxing this order promised next to no gain, so its structure is the one to which the parallel start relaxed."]}}